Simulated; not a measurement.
{"formula": "Rb4MnAs2S8", "space_group": "P-1", "property": "magnetic ground state among collinear orders", "method": {"name": "r²SCAN+rVV10", "program": "dft", "known_error": "On insulators without a U in our tests, it told rightly whether a magnet has a net moment or is an antiferromagnet in 124 of 135, missed measured ordered moments by 0.4 μB on average, and gave an order to 9 of 22 that really have none. Its competing phases and elements may have used any of our builds. Put on one zero, their energies agreed within 0.13 meV per atom in nine of ten, but about one magnetic run in fifty ended in another state."}, "notes": ["The moments are spins alone, and a site's is that within a sphere whose radius is about 0.4 of its atom's shortest bond.", "Without a U, the gap in r²SCAN+rVV10 of a compound with moments on an open d shell can be several times too narrow."], "caution": "Some of these results are doubtful; see the notes after them.", "structure": {"cell": {"a": 9.017, "b": 9.115, "c": 11.07, "alpha": 105.99, "beta": 103.66, "gamma": 93.1}, "sites": [["Rb", "2i", 0.0689, 0.4846, 0.2499], ["Rb", "2i", 0.237, 0.0211, 0.0419], ["Rb", "2i", 0.3818, 0.3177, 0.882], ["Rb", "2i", 0.4001, 0.2617, 0.4822], ["Mn", "2i", 0.1511, 0.8621, 0.5728], ["As", "2i", 0.0473, 0.8878, 0.2706], ["As", "2i", 0.3664, 0.6879, 0.7581], ["S", "2i", 0.0153, 0.2634, 0.9231], ["S", "2i", 0.0269, 0.1241, 0.2717], ["S", "2i", 0.1034, 0.1691, 0.6149], ["S", "2i", 0.1921, 0.5838, 0.5744], ["S", "2i", 0.2734, 0.8676, 0.3843], ["S", "2i", 0.2811, 0.6689, 0.9186], ["S", "2i", 0.4053, 0.9277, 0.7558], ["S", "2i", 0.425, 0.4195, 0.2364]], "relaxed_in": "r²SCAN+rVV10", "starting_structure": "a calculated one from the Materials Project"}, "values": {"magnetic_order": "antiferromagnetic", "kind_of_order_is_decided_in_this_method": true, "net_moment_μB_per_formula_unit": 0.0, "site_moments_μB": {"Mn": [4.38, -4.38]}, "list_of_orders": [{"order": "the ground state's order (spins opposed in all of the Mn–Mn pairs at 4.15 Å, none at 6.61 Å, all at 7.34 Å and all at 9.61 Å)", "energy_meV_per_magnetic_atom": -7.8}, {"order": "spins opposed in all of the Mn–Mn pairs at 4.15 Å, none at 6.61 Å, all at 7.34 Å and none at 9.61 Å", "energy_meV_per_magnetic_atom": -7.8}, {"order": "spins opposed in all of the Mn–Mn pairs at 4.15 Å, none at 6.61 Å, none at 7.34 Å and all at 9.61 Å", "energy_meV_per_magnetic_atom": -7.8}, {"order": "spins opposed in all of the Mn–Mn pairs at 4.15 Å, none at 6.61 Å, none at 7.34 Å and none at 9.61 Å", "energy_meV_per_magnetic_atom": -7.7}, {"order": "parallel spins", "energy_meV_per_magnetic_atom": 0}]}, "ground_state": {"method": "r²SCAN+rVV10", "program": "dft", "energy_above_hull_meV_per_atom": 7}, "notes_on_the_results": {"notes": ["By their coarse meshes of k-points, the list's energies can be several meV off.", "Spins are opposed in all of the Mn–Mn pairs at 4.15 Å. The spins form alternating (2 −1 0) layers, 4.1 Å apart.", "This is the lowest state found from 16 collinear starts. The list's distances and energies, per Mn, are from rougher runs with fewer k-points, on the structure relaxed from parallel spins. With the full k-points, and relaxed only where that promised a gain, this state lies 7.8 meV per Mn below parallel spins. Relaxing this order promised next to no gain, so its structure is the one to which the parallel start relaxed. The list leaves out further states, from −7.5 up."]}}